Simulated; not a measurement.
{"title": "On amorphous SiO₂ with 1.4 free OH per nm², NbCl₅ hands one Cl to one Si atom, while the rest of it bonds to an O atom", "sort": "barrier of a ligand's transfer to an oxide", "process": "A model of a step in thermal atomic layer etching. Materials and reagents are varied systematically, so this pair needn't be a known or workable etch.", "equation": "O* + NbCl₅ → O–NbCl₄* + Cl*", "notation": "A star marks what is bound to the surface. Each gas is the one written molecule, though some would condense or form dimers, as those of Al and Ga do strongly.", "surface": "amorphous SiO₂ with 1.4 free OH per nm². The reacting atom is one of the top Si atoms, chosen for its low coordination. It starts with 4 O as neighbours. Only paths that hand the ligand to that atom were searched.", "series": [{"series": "On oxides, NbCl₅ hands one Cl to a metal atom, while the rest of it bonds to an O atom", "what_changes": "the surface", "here": "amorphous SiO₂ with 1.4 free OH per nm²"}, {"series": "On amorphous SiO₂ with 1.4 free OH per nm², a reagent hands one Cl to one Si atom, while the rest of it bonds to an O atom", "what_changes": "the reagent", "here": "NbCl₅"}], "method": {"slab": "The slab was cut from a glass that the learned potential PET-MAD-S 1.6 quenched from the melt, and that r²SCAN+rVV10 relaxed to zero stress. Its lower part is held, and the cut bonds there are capped with H or OH. That potential chose which silanols to condense, and annealed the top, and r²SCAN+rVV10 then chose among several forms. For this record DFT relaxed all but the 34 held atoms of the slab's 95 (Si₂₉H₈O₅₈), in a periodic cell of 12.05 by 12.04 Å at 91° (1.45 nm²) that is 27.5 Å high.", "dft": "Plane-wave PAW DFT, with a cutoff of 540 eV (around which the plane waves fade out), the Γ point alone, Gaussian smearing of 0.02 eV and a dipole correction. Each gas is one molecule in a box, at the same cutoff. Structures were converged on r²SCAN+rVV10's own forces, to 0.03 eV/Å unless a doubt says otherwise, by our optimiser, in which a learned potential only chooses the next point. Each energy is then a single point with a search for lower electronic states, magnetic ones included. The values in HSE06-D3(BJ), rev-vdW-DF2, RPBE and ωB97M-V are such single points on r²SCAN+rVV10's structures, and not those methods' own minima or saddles. RPBE has no dispersion term, so can put a state that dispersion binds, as it does a large adsorbed molecule, far too high.", "search": "Paths were searched with the potential PET-MAD (PET-MAD-S 1.6, learned from r²SCAN without spin), with D3(BJ) added. From 20 choices of reacting atoms it relaxed 224 poses with the bonds half made, tried to climb from 35 of them to saddles, and drove the bonds from 20 other starts, and found 18 paths, repeats included. The choices were of these sorts: Nb goes to a terminal O of the same Si atom; Nb goes to a bridging O of the same Si atom. 4 of the lowest paths were then tried in the DFT run that gave the path that was first chosen. Each saddle has a negative curvature in DFT, and was followed down on both sides. A lower path, or another reaction altogether, may exist. Any barrier between the gas and the path's start wasn't searched for in DFT.", "zero_point_terms": "They are harmonic, from the vibrations of 13 atoms at and around the reacting bonds, with all the others held.", "warnings": "The optimiser's points go through the program's interface for dynamics, which can warn of a trajectory's energy whenever the search jumps to an unrelated structure. A real change of electronic state at a given structure shows against its single point, and is then listed as a doubt."}, "known_errors": ["This sort of step hasn't been checked against measurements on surfaces.", "A search with twice the effort and another seed led DFT to a highest saddle or a product over 0.1 eV lower in 8 of 28 repeated cases (by up to 1.19 eV), and to another sort of outcome in 3. On bare oxides alone, it found a lower one in 4 of 7. A finer k-mesh changed 14 cases' energies by 0.003 eV on average (0.4% of their mean size), and by at most 0.01.", "Molecules and crystals passed our check of the changes between like cases, against measured or tabulated enthalpies, which include the vibrations that these energies lack. r²SCAN+rVV10's mean errors, with their shares of the enthalpies' mean size, were 0.17 eV (5%) for 19 sublimations of halides, 0.10 eV (9%) for 13 gaseous dimers and adducts, 0.31 eV (33%) for 9 gas reactions that each exchange two to four F for Cl (half of it from InF₃ alone) and 0.33 eV (35%) for 4 reactions that form gaseous acetylacetonates. In the first two groups its values mostly lie above the enthalpies. On r²SCAN+rVV10's structures the four shares were 4, 8, 50 and 52% in HSE06-D3(BJ); 11, 10, 39 and 46% in rev-vdW-DF2; 43, 42, 41 and 53% in RPBE; 4, 5, 35 and 24% in ωB97M-V.", "Energies are electronic ones, extrapolated to no smearing, with no zero-point, thermal or entropy terms and no spin–orbit coupling. They hold for this slab and coverage, and the slab's size wasn't varied for this case.", "Products in which the halogen has also taken the site of one of the surface's O weren't sought, so the series leave out the few that turned up. "], "doubts": ["This is one patch of 1.5 nm² of one glass, whose sites differ from each other and from other patches'. It has strained small rings, and hollows about 5 Å deep. Its two silanols are a vicinal pair, with no hydrogen bond. One top Si is strongly flattened, and may be unusually reactive.", "The reacting Si is in a strained three-membered ring, so it's probably more reactive than most of a silica surface.", "Some of these results are doubtful; see the notes after them."], "reacting_bonds": {"site_and_mechanism": "Nb goes to a bridging O of the same Si atom", "bonds_to_form": ["Cl98–Si79", "Nb96–O80"], "bonds_to_break": ["Nb96–Cl98"], "bonds_free_to_break_or_stay": ["O80–Si79"]}, "outcome": "One saddle was found on the path. ", "values": [{"quantity": "barrier", "definition": "The energy of the saddle less that of the adsorbed complex. The path itself starts 0.10 eV above the latter, and no barrier between those two was calculated.", "eV": {"r²SCAN+rVV10": 0.79, "HSE06-D3(BJ)": 0.78, "rev-vdW-DF2": 0.76, "RPBE": 1.04, "ωB97M-V": 0.8}, "agreement": "The slab's 4 methods with dispersion span 0.04 eV, or 5% of r²SCAN+rVV10's value.", "zero_point_term_to_add_eV": {"r²SCAN+rVV10": -0.01}}, {"quantity": "saddle's energy from the gas", "definition": "The energy of the saddle less that of the reactants apart. It's negative where the saddle lies below the gas's level.", "eV": {"r²SCAN+rVV10": -0.19, "HSE06-D3(BJ)": -0.26, "rev-vdW-DF2": -0.04, "RPBE": 1.18, "ωB97M-V": -0.23}, "agreement": "The slab's 4 methods with dispersion agree on the sign, and span 0.22 eV, or 116% of r²SCAN+rVV10's value. RPBE, without dispersion, has the opposite sign to r²SCAN+rVV10.", "zero_point_term_to_add_eV": {"r²SCAN+rVV10": 0.01}}, {"quantity": "reverse barrier", "definition": "The energy of the saddle less that of the path's end.", "eV": null, "withheld_because": ["The path's end isn't the equation's product, since Nb96–Cl98 formed again as it relaxed."]}, {"quantity": "largest rise", "definition": "Each method's own largest rise from one state to a later one, between the reactants and the products, among the states that it calculated. In r²SCAN+rVV10 it's from the adsorbed complex to the saddle.", "eV": {"r²SCAN+rVV10": 0.79, "HSE06-D3(BJ)": 0.78, "rev-vdW-DF2": 0.76, "RPBE": 1.18, "ωB97M-V": 0.8}, "agreement": "The slab's 4 methods with dispersion span 0.04 eV, or 5% of r²SCAN+rVV10's value.", "zero_point_term_to_add_eV": {"r²SCAN+rVV10": -0.01}}, {"quantity": "adsorption energy", "definition": "The energy of the adsorbed complex less that of the reactants apart. It's negative where the gas binds. That state is a chemically bound adduct, with Nb96–O91 formed. Only places near the reacting sites were searched.", "eV": {"r²SCAN+rVV10": -0.98, "HSE06-D3(BJ)": -1.04, "rev-vdW-DF2": -0.8, "RPBE": 0.14, "ωB97M-V": -1.03}, "agreement": "The slab's 4 methods with dispersion agree on the sign, and span 0.24 eV, or 24% of r²SCAN+rVV10's value. RPBE, without dispersion, has the opposite sign to r²SCAN+rVV10.", "zero_point_term_to_add_eV": {"r²SCAN+rVV10": 0.02}}, {"quantity": "reaction energy", "definition": "The energy of the path's end less that of the reactants apart. It's negative where the step releases energy. The product is the minimum in which this path ends, and may not be the lowest.", "eV": null, "withheld_because": ["The path's end isn't the equation's product, since Nb96–Cl98 formed again as it relaxed."]}, {"quantity": "reaction energy to the lowest product found", "definition": "The same equation's energy, to the product in which the path that was first chosen ends. This case's series take this value. Its route or site: Nb goes to a bridging O of the same Si atom. In it Si79 is bonded to O70, O94, O68 and Cl101; O80 is bonded to Si75 and Nb96; Nb96 is bonded to O80, Cl99, Cl100, Cl98 and Cl97; Cl101 is bonded to Si79.", "eV": {"r²SCAN+rVV10": -1.74, "HSE06-D3(BJ)": -1.89, "rev-vdW-DF2": -1.4, "RPBE": -0.24, "ωB97M-V": -1.83}, "agreement": "The slab's 4 methods with dispersion agree on the sign, and span 0.49 eV, or 28% of r²SCAN+rVV10's value. RPBE, without dispersion, has the same sign as r²SCAN+rVV10."}], "rate_constants": {"about": "log₁₀ of rates in s⁻¹ over one saddle at one site, by harmonic transition-state theory. Each takes its method's energies, and r²SCAN+rVV10's quantum vibrations of the atoms that the zero-point terms cover, with those under 50 cm⁻¹ raised to that. The spread is that of the methods with dispersion. It isn't the whole error, since tunnelling, other paths, anharmonic motion and the other atoms' entropy are left out. None is given where a barrier is too low for the theory, or from a molecule that the method binds by under 3kT. They haven't been checked against measurements, and aren't rates of growth or etching.", "tables": [{"of": "From the gas over the saddle. It's for a free site and an ideal gas at 1 Torr, and holds while adsorbed molecules mostly desorb again. None is given where they would mostly fill the site.", "rates": [{"celsius": 150, "log10_per_second": {"r²SCAN+rVV10": 1.4, "HSE06-D3(BJ)": 2.2, "rev-vdW-DF2": -0.4, "RPBE": -14.9, "ωB97M-V": 1.8}, "spread_in_decades": 2.6}, {"celsius": 250, "log10_per_second": {"r²SCAN+rVV10": 1.2, "HSE06-D3(BJ)": 1.8, "rev-vdW-DF2": -0.3, "RPBE": -12.1, "ωB97M-V": 1.5}, "spread_in_decades": 2.1}, {"celsius": 350, "log10_per_second": {"r²SCAN+rVV10": 1.0, "HSE06-D3(BJ)": 1.6, "rev-vdW-DF2": -0.3, "RPBE": -10.1, "ωB97M-V": 1.3}, "spread_in_decades": 1.9}]}, {"of": "From the adsorbed complex over the saddle. The molecule can desorb instead, so this doesn't rank gases by how readily they react.", "rates": [{"celsius": 150, "log10_per_second": {"r²SCAN+rVV10": 3.1, "HSE06-D3(BJ)": 3.1, "rev-vdW-DF2": 3.4, "RPBE": null, "ωB97M-V": 2.9}, "spread_in_decades": 0.5}, {"celsius": 250, "log10_per_second": {"r²SCAN+rVV10": 4.8, "HSE06-D3(BJ)": 4.9, "rev-vdW-DF2": 5.1, "RPBE": null, "ωB97M-V": 4.7}, "spread_in_decades": 0.4}, {"celsius": 350, "log10_per_second": {"r²SCAN+rVV10": 6.1, "HSE06-D3(BJ)": 6.1, "rev-vdW-DF2": 6.2, "RPBE": null, "ωB97M-V": 5.9}, "spread_in_decades": 0.3}]}]}, "notes": ["The bond Nb96–O80 is already made at the path's start, so the reagent is chemically bound there, and any barrier to that bond's forming is unknown."], "states": {"about": "All of these are r²SCAN+rVV10's, unless a key names another method. An atom's number is its place in the cell, and a bonded neighbour is any atom within about 1.3 times the sum of the covalent radii, which at a saddle can be a mere contact. Energies count from the surface before the step, with any arriving gas far away. An imaginary wavenumber is from DFT's curvature along a direction that the optimiser's model gave, so its size is a lower limit. Stiff vibrations are the harmonic ones above 1300 cm⁻¹, of the atoms around the reacting bonds alone. A slab's gap and edges are those of the whole thin slab at its k-points, surface states and underside included, so they aren't the material's own. Where a molecule has no bound empty level, its LUMO is a state of its box. The dipole is the whole cell's, and is positive where its positive end is on top.", "in_order": [{"state": "the surface before the step", "is": "a minimum", "lengths_Å": {"O80–Si79": 1.67}, "stiff_vibrations_per_cm": [3891], "bonded_neighbours_Å": {"Si79": "O94 1.62, O70 1.62, O68 1.65, O80 1.67", "O80": "Si75 1.67, Si79 1.67"}, "bader_charges_e": {"Si79": 3.34, "O80": -1.67}, "gap_eV": {"r²SCAN+rVV10": 5.78, "HSE06-D3(BJ)": 6.88}, "band_edges_from_the_vacuum_eV": {"r²SCAN+rVV10": {"highest_filled": -7.84, "lowest_empty": -2.07}, "HSE06-D3(BJ)": {"highest_filled": -8.77, "lowest_empty": -1.89}}, "dipole_e_Å": -0.31}, {"state": "the arriving gas", "is": "a molecule of NbCl₅", "lengths_Å": {"Nb96–Cl98": 2.32}, "bonded_neighbours_Å": {"Nb96": "Cl100 2.27, Cl99 2.27, Cl101 2.27, Cl98 2.32, Cl97 2.32", "Cl98": "Nb96 2.32"}, "bader_charges_e": {"Nb96": 2.41, "Cl98": -0.51}, "homo_lumo_gap_eV": {"r²SCAN+rVV10": 3.18, "HSE06-D3(BJ)": 4.05}}, {"state": "the adsorbed complex", "is": "a minimum off the path, the lowest that was found with the gas whole, which may lie at another site", "energy_eV": -0.98, "lengths_Å": {"Nb96–Cl98": 2.36, "Nb96–O91": 2.3, "Nb96–H92": 2.76}, "stiff_vibrations_per_cm": [3885], "bonded_neighbours_Å": {"O91": "H92 0.97, Si72 1.67, Nb96 2.30", "H92": "O91 0.97", "Nb96": "Cl101 2.26, Cl97 2.31, Cl100 2.34, Cl99 2.34, Cl98 2.36, O91 2.30", "Cl98": "Nb96 2.36"}, "bader_charges_e": {"O91": -1.44, "H92": 0.64, "Nb96": 2.49, "Cl98": -0.55, "sum over the atoms from the gas": -0.06}, "gap_eV": {"r²SCAN+rVV10": 2.91, "HSE06-D3(BJ)": 3.78}, "dipole_e_Å": -0.64, "other_bonds_since_the_reactants": "O91–Nb96 formed"}, {"state": "the path's start", "is": "a minimum", "energy_eV": -0.88, "lengths_Å": {"Cl98–Si79": 3.24, "Nb96–O80": 2.37, "Nb96–Cl98": 2.35, "O80–Si79": 1.74}}, {"state": "the saddle", "is": "a saddle", "energy_eV": -0.19, "lengths_Å": {"Cl98–Si79": 2.38, "Nb96–O80": 2.04, "Nb96–Cl98": 2.53, "O80–Si79": 2.26}, "angles_deg": {"Nb96–Cl98–Si79": 94, "O80–Si79–Cl98": 73, "Cl98–Nb96–O80": 74, "Si79–O80–Nb96": 114}, "imaginary_wavenumber_per_cm": 154, "stiff_vibrations_per_cm": [3866], "bonded_neighbours_Å": {"Si79": "O70 1.61, O94 1.62, O68 1.64, O80 2.26, Cl98 2.38", "O80": "Si75 1.68, Si79 2.26, Nb96 2.04", "Nb96": "O80 2.04, Cl97 2.28, Cl99 2.29, Cl100 2.31, Cl101 2.38, Cl98 2.53", "Cl98": "Si79 2.38, Nb96 2.53"}, "bader_charges_e": {"Si79": 3.23, "O80": -1.48, "Nb96": 2.53, "Cl98": -0.66, "sum over the atoms from the gas": -0.13}, "gap_eV": {"r²SCAN+rVV10": 2.8, "HSE06-D3(BJ)": 3.82}, "dipole_e_Å": -0.38}, {"state": "the path's end", "is": "a minimum", "lengths_Å": {"Cl98–Si79": 2.08, "Nb96–O80": 1.87, "Nb96–Cl98": 2.89, "O80–Si79": 4.13}, "stiff_vibrations_per_cm": [3443], "bonded_neighbours_Å": {"Si79": "O70 1.59, O94 1.60, O68 1.64, Cl98 2.08", "O80": "Si75 1.63, Nb96 1.87", "Nb96": "O80 1.87, Cl97 2.26, Cl100 2.30, Cl99 2.32, Cl101 2.40, Cl98 2.89", "Cl98": "Si79 2.08, Nb96 2.89"}, "bader_charges_e": {"Si79": 3.29, "O80": -1.36, "Nb96": 2.54, "Cl98": -0.76, "sum over the atoms from the gas": -0.28}, "gap_eV": {"r²SCAN+rVV10": 2.94, "HSE06-D3(BJ)": 3.84}, "dipole_e_Å": -0.93, "other_bonds_since_the_reactants": "O50–Si71 formed"}]}, "structures": {"about": "Positions in Å of the reacting groups and the atoms that hold them, with the vacuum along +z. The minima and saddles are r²SCAN+rVV10's. The slab is periodic in its plane, so two bonded atoms may be printed a cell apart.", "the path's start": "O68 11.71 6.18 13.31; O70 9.80 6.08 15.09; Si75 13.25 8.60 14.43; Si79 11.38 6.29 14.90; O80 12.06 7.80 15.43; O94 12.25 5.13 15.60; Nb96 11.52 8.74 17.54; Cl97 12.26 10.74 16.62; Cl98 10.81 6.56 18.08; Cl99 11.03 9.60 19.56; Cl100 13.72 8.11 17.94; Cl101 9.45 9.11 16.50", "the saddle": "O68 11.77 6.27 13.48; O70 9.83 5.55 14.92; Si75 13.35 8.64 14.44; Si79 11.37 5.96 15.04; O80 12.38 7.91 15.60; O94 12.49 4.86 15.43; Nb96 11.63 8.77 17.29; Cl97 12.27 10.91 16.82; Cl98 10.94 6.34 17.35; Cl99 10.51 8.99 19.27; Cl100 13.62 8.24 18.34; Cl101 9.61 9.07 16.07", "the path's end": "O68 11.61 5.91 13.40; O70 9.51 5.16 14.90; Si75 13.27 8.78 14.58; Si79 11.09 5.05 14.70; O80 12.60 8.65 16.06; O94 11.65 3.56 14.68; Nb96 11.19 8.42 17.27; Cl97 10.76 10.54 17.90; Cl98 11.98 5.77 16.43; Cl99 9.47 7.23 18.28; Cl100 12.64 7.84 18.97; Cl101 9.79 8.46 15.32"}, "notes_on_the_results": {"doubts": ["By the path's end, O50–Si71 formed too. The equation doesn't show that, and the energies include it."]}, "run_times": ["search for a molecule's low forms with the learned potential OrbMol-v2 (6 atoms): 24 s on 8 vCPUs (AMD EPYC).", "search for the step's paths with the learned potential PET-MAD and D3(BJ) (101 atoms): 5,475 s on 16 vCPUs (AMD EPYC).", "r²SCAN+rVV10 relaxation, with the learned potential PET-MAD choosing the steps, 11 runs (95 to 101 atoms): 46 to 131 s each on 16 vCPUs (AMD EPYC, AMD EPYC 9755, Intel Xeon).", "r²SCAN+rVV10 single point, with a search for lower electronic states, 17 runs (95 to 101 atoms): 60 to 192 s each on 16 vCPUs (AMD EPYC, AMD EPYC 9755, Intel Xeon, Intel Xeon 6975P-C).", "r²SCAN+rVV10 relaxation of a molecule in the DFT code, with the learned potential PET-MAD choosing the steps (6 atoms): 31 s on 8 vCPUs (AMD EPYC).", "r²SCAN+rVV10 single point of a molecule in the DFT code, with a search for lower electronic states (6 atoms): 42 s on 8 vCPUs (AMD EPYC).", "r²SCAN+rVV10 search for saddles and their ends in the DFT code, with the learned potential PET-MAD choosing the steps (101 atoms): 1,326 s on 16 vCPUs (Intel Xeon).", "search for the lowest product with the learned potential PET-MAD and D3(BJ) (101 atoms): 666 s on 16 vCPUs (AMD EPYC).", "rev-vdW-DF2 single point of a molecule in the DFT code, with a search for lower electronic states (6 atoms): 33 s on 8 vCPUs (AMD EPYC).", "RPBE single point of a molecule in the DFT code, with a search for lower electronic states (6 atoms): 17 s on 8 vCPUs (Intel Xeon).", "HSE06-D3(BJ) single point of a molecule in the DFT code, with a search for lower electronic states (6 atoms): 39 s on 8 vCPUs (AMD EPYC).", "ωB97M-V single point of a molecule in the DFT code, with a search for lower electronic states (6 atoms): 59 s on 8 vCPUs (AMD EPYC).", "rev-vdW-DF2 single point, with a search for lower electronic states (95 atoms): 44 s on 16 vCPUs (AMD EPYC).", "RPBE single point, with a search for lower electronic states (95 atoms): 34 s on 16 vCPUs (AMD EPYC).", "HSE06-D3(BJ) single point, with a search for lower electronic states (95 atoms): 11 s on one H200.", "ωB97M-V single point, with a search for lower electronic states (95 atoms): 21 s on one H200.", "rev-vdW-DF2 single points on 3 structures in the DFT code, with a search for lower electronic states (101 atoms): 114 s on 16 vCPUs (AMD EPYC).", "RPBE single points on 3 structures in the DFT code, with a search for lower electronic states (101 atoms): 155 s on 16 vCPUs (Intel Xeon).", "HSE06-D3(BJ) single points on 3 structures in the DFT code, with a search for lower electronic states (101 atoms): 74 s on one H100.", "ωB97M-V single points on 3 structures in the DFT code, with a search for lower electronic states (101 atoms): 77 s on one H100.", "r²SCAN+rVV10 force constants by finite differences in the DFT code, 6 runs (95 to 101 atoms): 562 to 1,370 s each on 16 vCPUs (AMD EPYC 9755, Intel Xeon, Intel Xeon 6975P-C).", "r²SCAN+rVV10 force constants by finite differences in the DFT code (6 atoms): 117 s on 8 vCPUs (AMD EPYC).", "r²SCAN+rVV10 search for a saddle and its ends in the DFT code, with the learned potential PET-MAD choosing the steps, 2 runs (101 atoms): 187 to 544 s each on 16 vCPUs (AMD EPYC 9755, Intel Xeon).", "r²SCAN+rVV10 chain of points between two minima in the DFT code, with the learned potential PET-MAD choosing the steps (101 atoms): 452 s on 16 vCPUs (AMD EPYC 9755).", "rev-vdW-DF2 single points on 2 structures in the DFT code, with a search for lower electronic states (101 atoms): 124 s on 16 vCPUs (AMD EPYC 9755).", "RPBE single points on 2 structures in the DFT code, with a search for lower electronic states (101 atoms): 79 s on 16 vCPUs (AMD EPYC 9755).", "HSE06-D3(BJ) single points on 2 structures in the DFT code, with a search for lower electronic states (101 atoms): 30 s on one H100.", "ωB97M-V single points on 2 structures in the DFT code, with a search for lower electronic states (101 atoms): 49 s on one H100."]}